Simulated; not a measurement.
{"formula": "Rb2Tl3InCl6", "space_group": "C2/m", "property": "electric field gradients and quadrupole couplings", "method": {"name": "r²SCAN+rVV10", "program": "dft", "known_error": "In our tests on 74 crystals, 83 quadrupole couplings of various elements lay typically 10% from the measured ones, and within 25% four times in five, though small ones can be far off."}, "notes": ["The gradients are for atoms at rest. Vzz is the tensor's principal value of largest size. A coupling is the size of eQVzz/h, for the isotope's tabulated quadrupole moment Q (Stone, IAEA, INDC(NDS)-0833, 2021). A site's number counts its element's sites in the structure's order.", "Spin–orbit coupling is left out, which can move the gradients at and beside Tl and In. In our tests it moved some heavy elements' by next to nothing, and Bi's in Bi₂Se₃ by over half.", "We haven't compared a gradient at Tl1 and Tl2 with measurement, so the known error doesn't cover it.", "The remaining notes are on the crystal's structure and ground state.", "Without spin–orbit coupling, the gap in r²SCAN+rVV10 of a halide of Tl or Pb is typically about 10% too narrow.", "With spin–orbit coupling a gap in r²SCAN+rVV10 is usually too narrow, so it needn't be nearer the real one than the gap without."], "structure": {"cell": {"a": 19.768, "b": 4.541, "c": 9.071, "beta": 103.33}, "sites": [["Rb", "4i", 0.3346, 0, 0.1702], ["Tl", "2a", 0, 0, 0], ["Tl", "4i", 0.3329, 0, 0.6671], ["In", "2c", 0, 0, 0.5], ["Cl", "4i", 0.1657, 0, 0.0839], ["Cl", "4i", 0.1644, 0, 0.5775], ["Cl", "4i", 0.498, 0, 0.7475]], "relaxed_in": "r²SCAN+rVV10", "starting_structure": "a calculated one from the Alexandria database"}, "values": {"sites": {"Rb": {"Vzz_1e21_V_per_m2": -0.34, "asymmetry": 0.33, "isotope": "87Rb", "quadrupole_coupling_size_MHz": 1.11, "highest_NQR_line_MHz": 0.566}, "Tl1": {"Vzz_1e21_V_per_m2": -1.0, "asymmetry": 0.03}, "Tl2": {"Vzz_1e21_V_per_m2": -0.55, "asymmetry": 0.5}, "In": {"Vzz_1e21_V_per_m2": -0.8, "asymmetry": 0.21, "isotope": "115In", "quadrupole_coupling_size_MHz": 14.9, "highest_NQR_line_MHz": 2.47}, "Cl1": {"Vzz_1e21_V_per_m2": 0.133, "asymmetry": 0.62, "Vzz_axis": "along a", "isotope": "35Cl", "quadrupole_coupling_size_MHz": 0.262, "highest_NQR_line_MHz": 0.139}, "Cl2": {"Vzz_1e21_V_per_m2": 1.52, "asymmetry": 0.04, "Vzz_axis": "along its bonds to In and Tl", "isotope": "35Cl", "quadrupole_coupling_size_MHz": 3.0, "highest_NQR_line_MHz": 1.5}, "Cl3": {"Vzz_1e21_V_per_m2": -1.54, "asymmetry": 0.0, "Vzz_axis": "along its bonds to Rb and Tl", "isotope": "35Cl", "quadrupole_coupling_size_MHz": 3.04, "highest_NQR_line_MHz": 1.52}}}, "ground_state": {"method": "r²SCAN+rVV10", "program": "dft", "energy_above_hull_meV_per_atom": 56, "magnetic_order": "none"}, "notes_on_the_results": {"notes": ["By Löwdin's projections, Cl1's p orbital along the axis of Vzz holds 1.87 electrons, and the two across it 1.87 each on average; Cl2's p orbital along the axis of Vzz holds 1.82 electrons, and the two across it 1.87 each on average; Cl3's p orbital along the axis of Vzz holds 1.87 electrons, and the two across it 1.82 each on average. These counts move charge from anions to cations, so they compare only between sites with like neighbours, and to about 0.03 electron. In our tests an imbalance of under 0.2 electron followed the gradient poorly."]}, "run_times": {"this_property": ["r²SCAN+rVV10 single point with electric field gradients (12 atoms, 96 k-points): 15 s on 16 vCPUs (Intel Xeon).", "r²SCAN+rVV10 single point (12 atoms, 96 k-points): 7 s on 16 vCPUs (AMD EPYC).", "Together these used 5.9 vCPU-minutes."]}}